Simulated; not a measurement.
{"formula": "La1.5Gd0.5O3", "space_group": "Ia-3", "property": "random alloy", "of": {"alloy": "(La1-xGdx)2O3", "x": 0.25}, "method": {"name": "r²SCAN on a special quasirandom cell of 40 atoms, at 0 K and without the entropy of mixing; the gap is HSE06's without spin–orbit coupling, from that cell's highest filled level to its lowest empty one", "program": "The DFT code, and icet 4.0 for the arrangement"}, "notes": ["The gap is that of one small arrangement, whose outermost levels may lie on a few atoms, so it can differ in a larger cell.", "r²SCAN can choose the wrong magnetic order for an end member, or give one to a crystal that really has none.", "The cell holds only 4 Gd atoms, so it is a rough stand-in for a random alloy.", "The distances are means over each shared site's 6 nearest atoms.", "Gd is spread evenly over 2 kinds of site, though real atoms may prefer one.", "The formation energy is relative to double hcp La, ferromagnetic hcp Gd and O₂ molecules.", "Our list of phases has no other structure of this formula, so none was compared."], "structure": {"cell": {"a": 11.233}, "sites": [[{"La": 0.75, "Gd": 0.25}, "8a", 0, 0, 0], [{"La": 0.75, "Gd": 0.25}, "24d", 0.2793, 0, 0.25], ["O", "48e", 0.1013, 0.1397, 0.6287]], "relaxed_in": "r²SCAN", "starting_structure": "one between the relaxed La2O3 and Gd2O3, both begun in the structure of La2O3, which is a calculated one from the Materials Project"}, "values": {"band_gap_eV": 4.94, "mixing_energy_meV_per_atom": 9.5, "interaction_parameter_eV_per_shared_site": 0.126, "formation_energy_eV_per_atom": -3.681, "net_spin_moment_μB_per_atom": 0.0, "mean_sizes_of_spin_moments_in_atomic_spheres_μB": {"Gd": 6.86}, "density_g_per_cm3": 6.28, "volume_Å3_per_atom": 17.72, "volume_above_vegards_law_percent": 0.0, "mean_nearest_neighbour_distances_Å": {"La–O": 2.44, "Gd–O": 2.35}}, "ground_state": {"method": "r²SCAN", "program": "dft", "energy_above_hull_meV_per_atom": 11}, "notes_on_the_results": {"notes": ["The cell's spins were started in the ferrimagnetic order that was found for Gd2O3. No other start was tried, so a lower state may exist, and a real alloy's spins may be disordered. The mixing energy is taken from each end member's own lowest state, which for La2O3 has no moments.", "The structure is the supercell's average, in La2O3's symmetry, and the atoms lie up to 0.14 Å from its sites. A learned potential took the relaxation's first steps, and DFT finished it."], "on_the_method": {"known_error": "In our tests on crystals other than halides to which it gave 4 to 6 eV, HSE06 missed 14 measured band gaps by 0.4 eV on average, nearly always too narrow, and 28 edges of absorption by as much, either way."}}, "run_times": {"this_property": ["The learned potential PET-MAD, first guess at the structure, which DFT may not use (40 atoms): 15 s on 4 vCPUs (AMD EPYC).", "r²SCAN single point, 61 runs: from 11 s (40 atoms, 4×4×4 k-mesh) to 1.9 min (40 atoms, 4×4×4 k-mesh, spin-polarised) on 16 vCPUs (AMD EPYC), summing to 31 min.", "r²SCAN single point (40 atoms, 16 k-points, spin-polarised, light settings): 38 s on 4 vCPUs (AMD EPYC).", "r²SCAN relaxation, 3 runs (40 atoms): from 13 s (3×3×3 k-mesh, 6 steps) to 72 s (18 k-points, spin-polarised, 5 steps) on 16 vCPUs (AMD EPYC), summing to 1.7 min.", "r²SCAN single point with band energies, 8 runs (40 atoms): from 12 s (3×3×3 k-mesh, bands at 19 k-points) to 4.2 min (4×4×4 k-mesh, bands at 77 k-points, spin-polarised) on 16 vCPUs (AMD EPYC), summing to 13 min.", "The learned potential PET-OMat, first guess at the structure, which DFT may not use (40 atoms): 12 s on 4 vCPUs (AMD EPYC).", "The learned potential PET-OMat, relaxations of the shaken end members, with the choice of their supercell (40 atoms): 27 s on 4 vCPUs (AMD EPYC).", "icet and the learned potential PET-OMat, search for a special quasirandom structure, and its relaxation to start DFT from (40 atoms): 39 s on 4 vCPUs (AMD EPYC).", "HSE06 single point with band energies (40 atoms, 8 k-points, bands at 2 k-points, spin-polarised): 2.0 min on 32 vCPUs (AMD EPYC).", "Together these used 13 vCPU-hours.", "Its runs, timed or not, include those on its pure end members."]}}